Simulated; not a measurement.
{"formula": "RuAs2", "space_group": "Pnnm", "property": "relaxed structure and ground state", "method": {"name": "OFR2", "program": "VASP 6.6.1", "in_general": "The crystal is relaxed with density functional theory in VASP, a plane-wave PAW code, using OFR2, a meta-GGA functional that takes the density's Laplacian in place of the orbitals' kinetic energy, with spin. DFT starts from a learned potential's guess (PET-MAD or PET-OMat) where that lies near the starting structure, and from the starting structure too where the guess goes far. A few collinear magnetic orders are tried wherever a moment survives, and the relaxation keeps the starting symmetry unless such an order lowers it. All this is at 0 K, for perfectly ordered crystals, without zero-point energy, spin–orbit coupling, a Hubbard U or long-range dispersion forces. VASP gives the energies, forces and stresses, and our own optimiser moves the atoms and the cell, with the stress corrected for the finite cutoff. In our tests 14 of 17 magnets with up to four atoms gave a result, for 4 to 38 core-hours each, and most larger ones hadn't after three hours on 16 CPUs. Its stress missed its energy's slope by enough to move the volumes of elemental H, Mn and Fe by 4 to 5%, and its forces on Zr were noisy by up to 0.08 eV/Å. Two elements that it doesn't take here converged in it to energies that seem too low by over 0.1 eV per atom, and a compound could do the same.", "caveats": ["In our tests this functional took one or more elements, which it isn't run on, to energies that seem too low by over 0.1 eV per atom. A compound could do the same."]}, "structure": {"cell": {"a": 5.421, "b": 6.18, "c": 2.984}, "sites": [["Ru", "2a", 0, 0, 0], ["As", "4g", 0.1707, 0.3659, 0]], "relaxed_in": "OFR2", "starting_structure": "a measured one from the Crystallography Open Database", "before_relaxation": {"space_group": "Pnnm", "cell": {"a": 5.428, "b": 6.183, "c": 2.968}, "sites": [["Ru", "2a", 0, 0, 0], ["As", "4g", 0.17, 0.3666, 0]]}}, "values": {"volume_Å3_per_atom": 16.66, "density_g_per_cm3": 8.33, "formation_energy_eV_per_atom": -0.443, "band_gap_eV": 0.5, "least_direct_gap_eV": 0.85, "magnetic_order": "none"}, "measured": ["Measured at an unlisted temperature: a = 5.428 Å, b = 6.183 Å and c = 2.968 Å (Acta Chemica Scandinavica A 31, 253, 1977; COD 9009914). The relaxed volume is 0.4% larger. In the measured cell, the relaxed fractional coordinates put every atom within 0.01 Å of its measured place."], "notes_on_the_results": {"notes": ["Relaxed RuAs₂: space group Pnnm, 6 atoms in the primitive cell, 16.66 Å³ per atom, 8.33 g/cm³", "Neighbours: Ru has 6 As (2 at 2.44 and 4 at 2.47 Å) and 2 Ru at 2.98 Å [RuAs₆ octahedron, angles 74 to 106°]. As has 3 Ru (1 at 2.44 and 2 at 2.47 Å) and 1 As at 2.48 Å.", "Formation energy: −0.443 eV per atom, from hcp Ru (space group P6_3/mmc) and grey As (space group R-3m).", "Magnetism: no moments survive from a start with parallel spins.", "Band gap (OFR2): 0.50 eV, indirect, from a point near k = (0.5, 0.5, 0.16) to a point near k = (0, 0, 0.25). The least direct gap is 0.85 eV, at a point near k = (0, 0.25, 0.25). Here k is in the reciprocal axes of the conventional cell."]}, "run_times": {"this_calculation": ["VASP, OFR2 single point, 3 runs (6 atoms): from 96 s (256 k-points) to 2.0 min (54 k-points, spin-polarised, light settings) on 4 vCPUs, summing to 5.6 min.", "The learned potential PET-OMat, finite-difference Hessian to precondition DFT's relaxation (6 atoms): 8 s on 4 vCPUs (Intel Xeon).", "VASP, OFR2 relaxation (6 atoms, 108 k-points, 3 steps): 99 s on 16 vCPUs (AMD EPYC).", "VASP, OFR2 single point with band energies (6 atoms, 200 k-points, bands at 313 k-points): 3.9 min on 16 vCPUs (AMD EPYC).", "Together these used 1.8 vCPU-hours."]}}